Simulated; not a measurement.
{"formula": "Hg4TeSe3", "space_group": "Pmn2_1", "property": "phonon spectrum", "method": {"name": "harmonic phonons by finite displacements in r²SCAN+rVV10", "program": "Our DFT code for the forces and phonopy 4.13 for the interpolation, with our own scripts for the force constants and sums", "known_error": "In our tests of r²SCAN, 11 of 136 crystals with a measured structure had an imaginary mode, and in 7 crystals whose lowest mode was at 20i to 73i cm⁻¹, VASP's lay within 9 cm⁻¹ of it."}, "notes": ["The force constants are from frozen waves at 8 distinct wavevectors, on a superlattice that is at least 14 Å across. The softest waves were calculated again with more k-points.", "The electrons are smeared by 0.15 eV, which weakens any anomaly that comes from the Fermi surface.", "The zone's boundary is listed only where a wave doubles the cell.", "In a metal an imaginary mode can depend on the functional: in our test on a compound without moments, one of about 70i cm⁻¹ in r²SCAN was a real 75 in PBEsol.", "The k-points can move a metal's low modes far: in our tests a denser mesh raised one by half in one metal, and made a large imaginary one real in another.", "The dispersion's lines are in the reciprocal axes of the conventional cell, and run from Γ up to the wave that doubles the primitive cell. A point with * is interpolated, which is least sure for the lowest branches, and can make a real mode imaginary. A mode with * that lies below the lowest calculated one may be the interpolation's own error.", "A negative frequency is an imaginary one.", "Wavevectors q are in the reciprocal axes of the conventional cell.", "The values leave out spin–orbit coupling.", "The remaining notes are on the crystal's structure and ground state.", "The ground state's band edges weren't searched for again with spin–orbit coupling, so its gap with that may be too wide. The ground state's two gaps alone don't show whether spin–orbit coupling has inverted the bands."], "caution": "Some of these results are doubtful; see the notes after them.", "structure": {"cell": {"a": 8.812, "b": 7.63, "c": 7.231}, "sites": [["Hg", "2a", 0, 0.1567, 0], ["Hg", "2a", 0, 0.8169, 0.4821], ["Hg", "4b", 0.2425, 0.661, 0.9761], ["Te", "2a", 0, 0.1645, 0.6102], ["Se", "2a", 0, 0.825, 0.1116], ["Se", "4b", 0.2473, 0.3343, 0.1078]], "relaxed_in": "r²SCAN+rVV10", "starting_structure": "a calculated one from the Alexandria database"}, "values": {"has_imaginary_modes": true, "most_imaginary_frequency_cm-1": -6, "most_imaginary_at": "q = (0, 1/2, 0)", "highest_frequency_cm-1": 178, "optical_frequencies_at_gamma_cm-1": [1, 12, 15, 15, 16, 18, 19, 20, 23, 25, 26, 28, 28, 30, 75, 76, 80, 84, 84, 88, 91, 114, 118, 118, 126, 126, 127, 142, 145, 147, 148, 150, 152, 153, 156, 161, 162, 163, 166, 168, 173, 173, 174, 175, 177], "frequencies_at_zone_boundary_cm-1": {"q = (0, 1/2, 0)": [-6, 7, 13, 14, 15, 16, 16, 18, 18, 19, 20, 21, 26, 26, 28, 29, 57, 57, 78, 79, 83, 84, 90, 91, 121, 123, 124, 125, 127, 135, 143, 145, 146, 150, 152, 153, 156, 158, 160, 162, 165, 165, 166, 168, 174, 174, 176, 177], "q = (1/2, 0, 1/2)": [11, 11, 12, 12, 22, 22, 23, 23, 24, 24, 25, 25, 26, 26, 26, 26, 70, 70, 70, 70, 86, 86, 90, 90, 125, 125, 129, 129, 133, 133, 147, 147, 151, 151, 156, 156, 159, 159, 162, 162, 163, 163, 168, 168, 169, 169, 173, 173], "q = (0, 0, 1/2)": [12, 12, 14, 14, 16, 16, 16, 16, 17, 17, 18, 18, 24, 24, 27, 27, 64, 64, 84, 84, 86, 86, 89, 89, 122, 122, 122, 122, 131, 131, 145, 145, 147, 147, 157, 157, 160, 160, 163, 163, 164, 164, 167, 167, 169, 169, 172, 172], "q = (0, 1/2, 1/2)": [12, 12, 15, 15, 15, 15, 17, 17, 19, 19, 22, 22, 23, 23, 26, 26, 74, 74, 75, 75, 88, 88, 89, 89, 127, 127, 128, 128, 132, 132, 145, 145, 154, 154, 155, 155, 157, 157, 159, 159, 164, 164, 168, 168, 168, 168, 170, 170], "q = (1/2, 0, 0)": [13, 13, 19, 19, 19, 19, 20, 20, 23, 23, 24, 24, 26, 26, 30, 30, 49, 49, 80, 80, 83, 83, 87, 87, 121, 121, 125, 125, 134, 134, 146, 146, 147, 147, 155, 155, 158, 158, 164, 164, 165, 165, 169, 169, 173, 173, 178, 178], "q = (1/2, 1/2, 0)": [15, 15, 16, 16, 19, 19, 22, 22, 23, 23, 24, 24, 26, 26, 27, 27, 66, 66, 67, 67, 84, 84, 89, 89, 123, 123, 128, 128, 132, 132, 145, 145, 150, 150, 154, 154, 158, 158, 159, 159, 165, 165, 171, 171, 172, 172, 176, 176], "q = (1/2, 1/2, 1/2)": [16, 16, 18, 18, 20, 20, 21, 21, 23, 23, 24, 24, 24, 24, 25, 25, 79, 79, 80, 80, 80, 80, 82, 82, 129, 129, 130, 130, 131, 131, 150, 150, 154, 154, 158, 158, 158, 158, 160, 160, 163, 163, 165, 165, 168, 168, 170, 170]}, "dispersion_cm-1": {"(ζ, 0, 0)": {"ζ = 0": [0, 0, 0, 1, 12, 15, 15, 16, 18, 19, 20, 23, 25, 26, 28, 29, 30, 75, 76, 80, 84, 84, 88, 91, 114, 118, 118, 126, 126, 127, 142, 145, 147, 148, 150, 152, 153, 156, 161, 162, 163, 166, 168, 173, 173, 174, 175, 177], "ζ = 1/4*": [-10, 7, 10, 14, 15, 19, 20, 21, 22, 22, 24, 25, 25, 27, 28, 29, 30, 65, 78, 81, 82, 83, 86, 90, 116, 120, 125, 126, 129, 130, 145, 146, 147, 149, 151, 151, 155, 156, 163, 164, 164, 166, 168, 171, 173, 173, 177, 178], "ζ = 1/2": [13, 13, 19, 19, 19, 19, 20, 20, 23, 23, 24, 24, 26, 26, 30, 30, 49, 49, 80, 80, 83, 83, 87, 87, 121, 121, 125, 125, 134, 134, 146, 146, 147, 147, 155, 155, 158, 158, 164, 164, 165, 165, 169, 169, 173, 173, 178, 178]}, "(0, ζ, 0)": {"ζ = 0": [0, 0, 0, 1, 12, 15, 15, 16, 18, 19, 20, 23, 25, 26, 28, 29, 30, 75, 76, 80, 84, 84, 88, 91, 114, 118, 118, 126, 126, 127, 142, 145, 147, 148, 150, 152, 153, 156, 161, 162, 163, 166, 168, 173, 173, 174, 175, 177], "ζ = 1/4*": [-4, 7, 8, 9, 11, 16, 17, 17, 19, 21, 22, 22, 26, 27, 28, 29, 35, 73, 77, 78, 82, 85, 90, 90, 116, 120, 126, 127, 127, 129, 143, 145, 146, 150, 151, 151, 154, 155, 159, 160, 165, 166, 168, 170, 173, 175, 177, 177], "ζ = 1/2": [-6, 7, 13, 14, 15, 16, 16, 18, 18, 19, 20, 21, 26, 26, 28, 29, 57, 57, 78, 79, 83, 84, 90, 91, 121, 123, 124, 125, 127, 135, 143, 145, 146, 150, 152, 153, 156, 158, 160, 162, 165, 165, 166, 168, 174, 174, 176, 177]}, "(0, 0, ζ)": {"ζ = 0": [0, 0, 0, 1, 12, 15, 15, 16, 18, 19, 20, 23, 25, 26, 28, 29, 30, 75, 76, 80, 84, 84, 88, 91, 114, 118, 118, 126, 126, 127, 142, 145, 147, 148, 150, 152, 153, 156, 161, 162, 163, 166, 168, 173, 173, 174, 175, 177], "ζ = 1/24*": [-2, 1, 2, 4, 12, 15, 15, 16, 19, 19, 20, 22, 25, 25, 28, 28, 30, 75, 76, 80, 83, 84, 88, 91, 114, 118, 118, 126, 126, 127, 142, 145, 147, 148, 150, 152, 153, 156, 161, 162, 163, 166, 168, 173, 173, 174, 175, 177], "ζ = 1/4*": [5, 9, 10, 13, 14, 16, 16, 17, 18, 19, 20, 21, 23, 25, 28, 29, 40, 77, 79, 80, 83, 86, 88, 91, 119, 119, 124, 125, 126, 128, 143, 146, 147, 147, 150, 154, 156, 157, 161, 162, 163, 165, 168, 171, 171, 173, 175, 176], "ζ = 1/2": [12, 12, 14, 14, 16, 16, 16, 16, 17, 17, 18, 18, 24, 24, 27, 27, 64, 64, 84, 84, 86, 86, 89, 89, 122, 122, 122, 122, 131, 131, 145, 145, 147, 147, 157, 157, 160, 160, 163, 163, 164, 164, 167, 167, 169, 169, 172, 172]}}, "density_of_states": {"bin_width_cm-1": 10, "percent_of_modes": [2, 13, 17, 1, 0, 1, 1, 4, 9, 1, 0, 0, 9, 3, 6, 12, 11, 8], "percent_imaginary": 0.8}, "mean_frequency_cm-1": null, "zero_point_energy_meV_per_atom": null, "vibrational_entropy_J_per_K_mol_atoms": null, "isochoric_heat_capacity_J_per_K_mol_atoms": null}, "ground_state": {"method": "r²SCAN+rVV10", "program": "our DFT code", "energy_above_hull_meV_per_atom": 27, "magnetic_order": "none"}, "notes_on_the_results": {"notes": ["There are imaginary modes at 1 of the 8 wavevectors that were calculated. The lowest calculated mode is 6i cm⁻¹ at q = (0, 1/2, 0). It has 85% of its kinetic energy on Hg and 11% on Se. Hg moves furthest. So the crystal, as calculated, would probably distort at 0 K, unless zero-point motion prevents it. Heat can make such a structure stable, which harmonic phonons can't show.", "The sums over the modes don't count as values, since they need every mode to be real. With every imaginary mode, which is 0.8% of all, taken as a real one of the same size, the sums over the zone give a mean frequency of 96 cm⁻¹, a zero-point energy of 17.8 meV per atom, and at 298 K an entropy of 53.5 and a heat capacity of 24.3 J/(K·mol of atoms). The lowest gap in the spectrum runs from 91 to 114 cm⁻¹.", "It's calculated as a metal, without LO–TO splitting, so if the real crystal has a gap, the top of each band of modes may be too low.", "The remaining notes are on the crystal's structure and ground state.", "The ground state's bands, in r²SCAN+rVV10, touch or overlap only slightly, and that functional can close a real gap."]}, "run_times": {"this_property": ["Our DFT code, r²SCAN+rVV10 single point, 164 runs: from 38 s (16 atoms, 128 k-points) to 3.6 min (32 atoms, 64 k-points) on 16 vCPUs, summing to 5.6 h.", "phonopy, phonon spectrum and thermal properties from given force constants (16 atoms): 2 s on 4 vCPUs (AMD EPYC).", "phonopy, phonon density of states from given force constants (16 atoms): 2 s on 4 vCPUs (AMD EPYC).", "phonopy, phonon dispersion from given force constants (16 atoms): 2 s on 4 vCPUs (AMD EPYC).", "Together these used 90 vCPU-hours."]}}